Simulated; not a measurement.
{"subject": "A step of wet etching: the Si–O bond of Si(CH₃)(OH)₂–OSi(OH)₃, attacked in water by HF, with 3 further water molecules", "context": "The cluster is a free molecule that stands for one site of a low-k organosilicate, with no lattice to hold it. The etchant is met in dilute HF. Clusters and etchants are crossed systematically, so this needn't be a workable etch, and one step's rate isn't a film's etch rate.", "cluster_smiles": "C[Si:1](O)(O)[O:2][Si](O)(O)O", "etchant_smiles": "[FH:3]", "numbered_atoms": "1 is the centre, 2 leaves it, and 3 or an atom like it attacks. Protons on N, O, S and halogens are free to move, so the names are of the starting forms.", "total_charge": 0, "method": {"search": "A learned potential (OrbMol-v2), with a correction for the solvent that we fitted to DFT, searched at random for the complexes, intermediates and saddles, with protons passing directly or by way of the other molecules. It kept only paths on which the named etchant breaks the named bond, though a water may bind the centre too, and which leave the cluster's other bonds whole. So an attack by another of the molecules, on another bond or on a capping group may be faster. Most of that search ran on a quicker network that we taught to copy the potential, which then refined the lowest. All structures are closed shells, so no path by way of radicals, or of the solid's own electrons and holes, was searched.", "structures_and_vibrations": "B3LYP-D4 in PySCF, in a C-PCM continuum of water with SMD's radii (but at least 2 Å for metals), then converged the lowest candidates, followed each saddle downhill to both its ends by relaxations in short steps, and gave the vibrations, by differences of its forces. Its basis is def2-SVP on H to F, and def2-TZVP on heavier atoms without the main groups' f functions, with diffuse functions on N, chalcogens and halogens. Every structure, vibration and energy here is from DFT or beyond. ", "energies": "Final energies are single points by PySCF, in the def2-TZVPD basis with density fitting, in SMD's continuum of water at 25 °C, with SMD18's radii for Br and I and at least 2 Å for each metal. Elements past Kr have def2's scalar-relativistic core potentials, and there is no other relativity, no spin–orbit coupling and no counterpoise correction. The second continuum is C-PCM, with 1.2 times the van der Waals radii (1.32 Å for H, and at least 2.4 Å for metals) and no surface tensions. The values in a vacuum are on the same structures. There most ions with two or more negative charges don't bind their last electrons, which only the basis holds in. CCSD(T) is a composite estimate of its basis limit in a vacuum, with ωB97M-V's solvation energy added: Hartree–Fock in quadruple zeta, MP2's correlation extrapolated from triple and quadruple zeta (both by PySCF), and Psi4's DLPNO-CCSD(T) less its local MP2 in triple zeta, with its normal cut-offs, but for a tight one on pairs and looser ones on triples. The bases are jun-cc-pV(n+d)Z for H, B to F and Al to Cl, cc-pwCVnZ for the d block, and aug-cc-pwCVnZ less its highest diffuse shell for the heavier p block, with core potentials from Cu on. The d block's outer cores and the heavier p block's d shells are correlated, and other cores are frozen. On 14 small reactions of ours, the local approximation was 0.014 eV (0.6% of their mean size) from canonical CCSD(T) on average, and at most 0.04 eV (3%), and bound every complex a little too weakly.", "charges_and_bond_orders": "Charges, Wiberg's bond orders (both in intrinsic atomic orbitals) and frontier levels are ωB97M-V's in SMD. Atoms are numbered by their lines in that point's own structure, and angles are in degrees.", "free_energies": "A free energy adds to each method's energy the zero-point and thermal terms of a rigid rotor and harmonic oscillator, with Grimme's free-rotor entropy for soft modes, at 1 mol/L. Each state is the lowest arrangement that was found for it, with no symmetry number or entropy of conformers, so values are for one bond. Changes of conformer and of hydrogen bonds, the moves of protons away from an intermediate's centre or within the reactants' and products' complexes, and a metal's uptake of water are all taken to be fast.", "barriers_and_rates": "The barrier is the largest rise in free energy along the path, from the separate reactants, their complex, or any intermediate that is reached before that rise's top. B3LYP-D4, with estimated thermal terms, judges which minima off the path are so reached. But where such a minimum seemed deep enough to raise the barrier, and its way in lay within about 30 kJ/mol of that top, ωB97M-V at 25 °C settles it for all methods. Every method's barrier is along the path that is lowest by ωB97M-V, which needn't be its own lowest. Rates are Eyring's, with no tunnelling or recrossing. The continuum is that of pure water at 25 °C at every temperature, which is a rough stand-in for a hot or concentrated bath, and its own entropy is counted in the energy. Bringing molecules together costs a gas's entropy here, so a barrier from the separate reactants probably grows too fast with temperature, by roughly 15 kJ/mol in 100 K, and these rates give no reliable activation energy."}, "known_errors": "These calculations missed their check against measurements, in every method. On 31 measured rates of molecules in water, ωB97M-V's barriers are 13 kJ/mol (17%) off on average, which is over a hundredfold in rate. It orders 49 of 53 clearly different pairs of molecules' rates rightly, but its differences are about as far off as the measured ones are large. Against 19 etch rates of Si, Ge and their compounds, each taken as one site's barrier, it's 27 kJ/mol (30%) off, and orders only 16 of 21 clear pairs rightly, so it doesn't predict selectivities. Its 22 activation energies are 30 kJ/mol (51%) too low on average. No molecule tested an oxidation, fluoride's attack on Si, or any bond of Si or Ge but Si–O, and nothing tested HfO₂, ZrO₂, a low-k film or any III–V compound but AlN. For Si–O bonds, ωB97M-V's barriers are 13 kJ/mol (19%) too high on average for four methylsiloxanes with H₃O⁺ and OH⁻, but 30 (30%) too low against six etch rates of silica. In our own tests, three new searches in place of the one, with an earlier and less thorough way of following them up, moved 102 barriers by 4 kJ/mol (6%) on average, 13 of them by over 10, and by at most 26. Converging and vibrating the structures again in a triple-zeta basis on every atom moved 21 smaller cases' barriers by 1.2 kJ/mol (1.4%) on average, and by at most 4. The forces leave out the grid's response. Adding it, on a finer grid, moved 34 structures' free energies by 0.3 kJ/mol on average (0.4% of a typical barrier), and by at most 3.", "separate_reactants": {"about": "The zero of every level is the cluster alone at 1 mol/L, and the etchant together with its waters at 1 mol/L, each in the continuum.", "cluster": {"centre": "Si2", "centre's_charge": 1.86, "centre's_neighbours": [{"atoms": "Si2–O5", "group": "O(Si), which leaves", "length_ang": 1.644, "bond_order": 0.7, "charge": -1.02, "hydrogen_bonds_accepted": 0}, {"atoms": "Si2–C1", "group": "CH₃", "length_ang": 1.836, "bond_order": 0.81, "charge": -0.94, "angle_from_the_leaving_atom": 112}, {"atoms": "Si2–O3", "group": "OH", "length_ang": 1.657, "bond_order": 0.72, "charge": -0.9, "hydrogen_bonds_accepted": 1, "angle_from_the_leaving_atom": 102}, {"atoms": "Si2–O4", "group": "OH", "length_ang": 1.644, "bond_order": 0.77, "charge": -0.91, "hydrogen_bonds_accepted": 0, "angle_from_the_leaving_atom": 110}], "highest_filled_eV": -11.26, "lowest_empty_eV": 0.559}, "etchant_with_its_waters": {"molecules": "HF + 3 H₂O", "highest_filled_eV": -11.694}}, "mechanism": "associative: the centre takes a new group, and the bond breaks afterwards", "lowest_path_found": [{"point": "the reactants' complex", "molecules": "Si₂CH₈O₆ + F⁻ + H₃O⁺ + 2 H₂O", "free_energy_at_25_C_kJ_per_mol": {"ωB97M-V": 17.9, "PBE0-D3(BJ)": 9.4, "r²SCAN-D4": 4.7, "LC-ωPBE-D3(BJ)": 16.8}, "energy_without_thermal_terms_by_ωB97M-V_kJ_per_mol": -56.0, "centre": "Si2", "centre's_charge": 1.84, "centre's_neighbours": [{"atoms": "Si2–O5", "group": "O(Si), which leaves", "length_ang": 1.649, "bond_order": 0.7, "charge": -1.02, "hydrogen_bonds_accepted": 0}, {"atoms": "Si2–C1", "group": "CH₃", "length_ang": 1.836, "bond_order": 0.82, "charge": -0.93, "angle_from_the_leaving_atom": 110}, {"atoms": "Si2–O3", "group": "OH", "length_ang": 1.667, "bond_order": 0.7, "charge": -0.89, "hydrogen_bonds_accepted": 1, "angle_from_the_leaving_atom": 106}, {"atoms": "Si2–O4", "group": "OH", "length_ang": 1.636, "bond_order": 0.79, "charge": -0.93, "hydrogen_bonds_accepted": 0, "angle_from_the_leaving_atom": 110}]}, {"point": "saddle 1", "what": "Between the two ends of its descents, Si2–F10 forms.", "unstable_mode_per_cm": "171i", "that_mode_mostly_changes": ["Si2–F10"], "free_energy_at_25_C_kJ_per_mol": {"ωB97M-V": 75.2, "PBE0-D3(BJ)": 71.7, "r²SCAN-D4": 64.4, "LC-ωPBE-D3(BJ)": 76.5, "ωB97M-V in C-PCM": 79.9}, "energy_without_thermal_terms_by_ωB97M-V_kJ_per_mol": 2.5, "centre": "Si2", "centre's_charge": 1.82, "centre's_neighbours": [{"atoms": "Si2–O5", "group": "O(Si), which leaves", "length_ang": 1.654, "bond_order": 0.69, "charge": -1.01, "hydrogen_bonds_accepted": 0}, {"atoms": "Si2–C1", "group": "CH₃", "length_ang": 1.858, "bond_order": 0.8, "charge": -0.92, "angle_from_the_leaving_atom": 118}, {"atoms": "Si2–O3", "group": "OH", "length_ang": 1.677, "bond_order": 0.7, "charge": -0.87, "hydrogen_bonds_accepted": 1, "angle_from_the_leaving_atom": 117}, {"atoms": "Si2–O4", "group": "OH", "length_ang": 1.713, "bond_order": 0.62, "charge": -0.89, "hydrogen_bonds_accepted": 1, "angle_from_the_leaving_atom": 94}, {"atoms": "Si2–F10", "group": "F", "length_ang": 2.184, "bond_order": 0.22, "charge": -0.7, "hydrogen_bonds_accepted": 1, "angle_from_the_leaving_atom": 85}]}, {"point": "intermediate 1", "what": "an adduct", "molecules": "Si₂CH₈O₆F⁻ + H₃O⁺ + 2 H₂O", "free_energy_at_25_C_kJ_per_mol": {"ωB97M-V": 53.7, "PBE0-D3(BJ)": 52.7, "r²SCAN-D4": 45.7, "LC-ωPBE-D3(BJ)": 55.6, "ωB97M-V in C-PCM": 56.3}, "energy_without_thermal_terms_by_ωB97M-V_kJ_per_mol": -20.3, "centre": "Si2", "centre's_charge": 1.83, "centre's_neighbours": [{"atoms": "Si2–O5", "group": "O(Si), which leaves", "length_ang": 1.794, "bond_order": 0.49, "charge": -1.03, "hydrogen_bonds_accepted": 1}, {"atoms": "Si2–C1", "group": "CH₃", "length_ang": 1.871, "bond_order": 0.77, "charge": -0.93, "angle_from_the_leaving_atom": 93}, {"atoms": "Si2–O3", "group": "OH", "length_ang": 1.715, "bond_order": 0.64, "charge": -0.83, "hydrogen_bonds_accepted": 1, "angle_from_the_leaving_atom": 87}, {"atoms": "Si2–O4", "group": "OH", "length_ang": 1.694, "bond_order": 0.69, "charge": -0.88, "hydrogen_bonds_accepted": 1, "angle_from_the_leaving_atom": 90}, {"atoms": "Si2–F10", "group": "F", "length_ang": 1.763, "bond_order": 0.46, "charge": -0.67, "hydrogen_bonds_accepted": 0, "angle_from_the_leaving_atom": 173}], "imaginary_modes_counted_as_real_per_cm": ["15i"]}, {"point": "saddle 2", "what": "Between the two ends of its descents, Si2–O5 breaks and H24 moves from O11 to O5.", "unstable_mode_per_cm": "298i", "that_mode_mostly_changes": ["O5–H24", "O11–H24"], "free_energy_at_25_C_kJ_per_mol": {"ωB97M-V": 55.8, "PBE0-D3(BJ)": 54.9, "r²SCAN-D4": 46.3, "LC-ωPBE-D3(BJ)": 57.6, "ωB97M-V in C-PCM": 60.0}, "energy_without_thermal_terms_by_ωB97M-V_kJ_per_mol": -13.9, "centre": "Si2", "centre's_charge": 1.83, "centre's_neighbours": [{"atoms": "Si2–O5", "group": "O(Si), which leaves", "length_ang": 1.879, "bond_order": 0.41, "charge": -0.96, "hydrogen_bonds_accepted": 1}, {"atoms": "Si2–C1", "group": "CH₃", "length_ang": 1.868, "bond_order": 0.77, "charge": -0.93, "angle_from_the_leaving_atom": 91}, {"atoms": "Si2–O3", "group": "OH", "length_ang": 1.694, "bond_order": 0.68, "charge": -0.87, "hydrogen_bonds_accepted": 1, "angle_from_the_leaving_atom": 86}, {"atoms": "Si2–O4", "group": "OH", "length_ang": 1.685, "bond_order": 0.69, "charge": -0.89, "hydrogen_bonds_accepted": 1, "angle_from_the_leaving_atom": 87}, {"atoms": "Si2–F10", "group": "F", "length_ang": 1.74, "bond_order": 0.48, "charge": -0.66, "hydrogen_bonds_accepted": 0, "angle_from_the_leaving_atom": 174}], "other_changing_bonds": [{"atoms": "O5–H24", "length_ang": 1.296, "bond_order": 0.33}, {"atoms": "O11–H24", "length_ang": 1.137, "bond_order": 0.49}], "other_imaginary_modes_counted_as_real_per_cm": ["35i"]}, {"point": "the products' complex", "molecules": "SiCH₅O₂F + SiH₄O₄ + 3 H₂O", "free_energy_at_25_C_kJ_per_mol": {"ωB97M-V": 6.7, "PBE0-D3(BJ)": 5.5, "r²SCAN-D4": 1.0, "LC-ωPBE-D3(BJ)": 14.2, "ωB97M-V in C-PCM": 8.4}, "energy_without_thermal_terms_by_ωB97M-V_kJ_per_mol": -65.4, "centre": "Si2", "centre's_charge": 1.89, "centre's_neighbours": [{"atoms": "Si2–O5", "group": "OH(Si), which leaves", "length_ang": 3.701, "bond_order": 0, "charge": -0.91, "hydrogen_bonds_accepted": 1}, {"atoms": "Si2–C1", "group": "CH₃", "length_ang": 1.834, "bond_order": 0.82, "charge": -0.94}, {"atoms": "Si2–O3", "group": "OH", "length_ang": 1.639, "bond_order": 0.76, "charge": -0.91, "hydrogen_bonds_accepted": 1}, {"atoms": "Si2–O4", "group": "OH", "length_ang": 1.63, "bond_order": 0.79, "charge": -0.93, "hydrogen_bonds_accepted": 0}, {"atoms": "Si2–F10", "group": "F", "length_ang": 1.629, "bond_order": 0.61, "charge": -0.6, "hydrogen_bonds_accepted": 0}]}], "barrier": {"at_25_C_kJ_per_mol": {"ωB97M-V": 75.2, "PBE0-D3(BJ)": 71.7, "r²SCAN-D4": 64.4, "LC-ωPBE-D3(BJ)": 76.5, "ωB97M-V in C-PCM": 79.9}, "range_over_the_methods_kJ_per_mol": 15.5, "that_range_as_percent_of_ωB97M-V's_barrier": 21, "by_ωB97M-V_it_runs": "from the separate reactants to saddle 1", "its_parts_by_ωB97M-V_kJ_per_mol": {"energy_in_a_vacuum": -7.4, "the_continuum": 9.9, "zero_point_energy": 14.3, "thermal_enthalpy": -5.0, "minus_T_times_entropy": 63.4}, "the_same_rise_by_the_structures'_B3LYP-D4_kJ_per_mol": 64.6}, "rates": [{"celsius": 25, "barrier_by_ωB97M-V_kJ_per_mol": 75.2, "log10_of_the_rate_per_second_with_1_mol_per_L_of_etchant": {"ωB97M-V": -0.4, "PBE0-D3(BJ)": 0.2, "r²SCAN-D4": 1.5, "LC-ωPBE-D3(BJ)": -0.6, "ωB97M-V in C-PCM": -1.2}, "log10_of_the_dilute_rate_constant_from_the_separate_reactants_by_ωB97M-V_L_per_mol_s": -0.4}, {"celsius": 80, "barrier_by_ωB97M-V_kJ_per_mol": 87.3, "log10_of_the_rate_per_second_with_1_mol_per_L_of_etchant": {"ωB97M-V": 0.0, "PBE0-D3(BJ)": 0.5, "r²SCAN-D4": 1.6, "LC-ωPBE-D3(BJ)": -0.2, "ωB97M-V in C-PCM": -0.7}}], "another_path": {"mechanism": "associative: the centre takes a new group, and the bond breaks afterwards", "points": ["the reactants' complex", {"point": "saddle 3", "what": "Between the two ends of its descents, Si2–F10 forms and H24 moves from O11 to O4.", "unstable_mode_per_cm": "179i", "that_mode_mostly_changes": ["Si2–F10"], "free_energy_at_25_C_kJ_per_mol": {"ωB97M-V": 76.9, "PBE0-D3(BJ)": 73.8, "r²SCAN-D4": 66.9, "LC-ωPBE-D3(BJ)": 78.3, "ωB97M-V in C-PCM": 83.8}, "energy_without_thermal_terms_by_ωB97M-V_kJ_per_mol": 4.0, "centre": "Si2", "centre's_charge": 1.82, "centre's_neighbours": [{"atoms": "Si2–O5", "group": "O(Si), which leaves", "length_ang": 1.652, "bond_order": 0.7, "charge": -1.02, "hydrogen_bonds_accepted": 0}, {"atoms": "Si2–C1", "group": "CH₃", "length_ang": 1.852, "bond_order": 0.81, "charge": -0.92, "angle_from_the_leaving_atom": 116}, {"atoms": "Si2–O3", "group": "OH", "length_ang": 1.67, "bond_order": 0.72, "charge": -0.87, "hydrogen_bonds_accepted": 1, "angle_from_the_leaving_atom": 115}, {"atoms": "Si2–O4", "group": "OH", "length_ang": 1.725, "bond_order": 0.6, "charge": -0.86, "hydrogen_bonds_accepted": 1, "angle_from_the_leaving_atom": 99}, {"atoms": "Si2–F10", "group": "F", "length_ang": 2.236, "bond_order": 0.21, "charge": -0.7, "hydrogen_bonds_accepted": 1, "angle_from_the_leaving_atom": 85}], "other_changing_bonds": [{"atoms": "O4–H24", "length_ang": 1.527, "bond_order": 0.19}, {"atoms": "O11–H24", "length_ang": 1.032, "bond_order": 0.64}], "other_imaginary_modes_counted_as_real_per_cm": ["35i"]}, {"point": "intermediate 2", "what": "an adduct", "molecules": "Si₂CH₉O₆F + 3 H₂O", "free_energy_at_25_C_kJ_per_mol": {"ωB97M-V": 22.8, "PBE0-D3(BJ)": 29.4, "r²SCAN-D4": 23.7, "LC-ωPBE-D3(BJ)": 29.9, "ωB97M-V in C-PCM": 25.2}, "energy_without_thermal_terms_by_ωB97M-V_kJ_per_mol": -48.3, "centre": "Si2", "centre's_charge": 1.83, "centre's_neighbours": [{"atoms": "Si2–O5", "group": "O(Si), which leaves", "length_ang": 1.649, "bond_order": 0.69, "charge": -1.02, "hydrogen_bonds_accepted": 0}, {"atoms": "Si2–C1", "group": "CH₃", "length_ang": 1.856, "bond_order": 0.8, "charge": -0.92, "angle_from_the_leaving_atom": 117}, {"atoms": "Si2–O3", "group": "OH", "length_ang": 1.666, "bond_order": 0.74, "charge": -0.91, "hydrogen_bonds_accepted": 0, "angle_from_the_leaving_atom": 118}, {"atoms": "Si2–O4", "group": "OH₂", "length_ang": 2.038, "bond_order": 0.32, "charge": -0.72, "hydrogen_bonds_accepted": 0, "angle_from_the_leaving_atom": 88}, {"atoms": "Si2–F10", "group": "F", "length_ang": 1.727, "bond_order": 0.49, "charge": -0.62, "hydrogen_bonds_accepted": 1, "angle_from_the_leaving_atom": 94}]}, {"point": "saddle 4", "what": "Between the two ends of its descents, H24 moves from O4 to O11 and H26 moves from O11 to O12.", "unstable_mode_per_cm": "587i", "that_mode_mostly_changes": ["O12–H26", "O11–H26"], "free_energy_at_25_C_kJ_per_mol": {"ωB97M-V": 57.2, "PBE0-D3(BJ)": 52.9, "r²SCAN-D4": 43.3, "LC-ωPBE-D3(BJ)": 57.7, "ωB97M-V in C-PCM": 59.0}, "energy_without_thermal_terms_by_ωB97M-V_kJ_per_mol": -7.3, "centre": "Si2", "centre's_charge": 1.82, "centre's_neighbours": [{"atoms": "Si2–O5", "group": "O(Si), which leaves", "length_ang": 1.681, "bond_order": 0.66, "charge": -1.01, "hydrogen_bonds_accepted": 0}, {"atoms": "Si2–C1", "group": "CH₃", "length_ang": 1.871, "bond_order": 0.78, "charge": -0.92, "angle_from_the_leaving_atom": 119}, {"atoms": "Si2–O3", "group": "OH", "length_ang": 1.698, "bond_order": 0.68, "charge": -0.87, "hydrogen_bonds_accepted": 1, "angle_from_the_leaving_atom": 120}, {"atoms": "Si2–O4", "group": "OH", "length_ang": 1.784, "bond_order": 0.52, "charge": -0.87, "hydrogen_bonds_accepted": 1, "angle_from_the_leaving_atom": 88}, {"atoms": "Si2–F10", "group": "F", "length_ang": 1.817, "bond_order": 0.41, "charge": -0.65, "hydrogen_bonds_accepted": 1, "angle_from_the_leaving_atom": 89}], "other_changing_bonds": [{"atoms": "O4–H24", "length_ang": 1.463, "bond_order": 0.22}, {"atoms": "O11–H24", "length_ang": 1.048, "bond_order": 0.61}, {"atoms": "O11–H26", "length_ang": 1.192, "bond_order": 0.44}, {"atoms": "O12–H26", "length_ang": 1.225, "bond_order": 0.41}]}, "intermediate 1", "saddle 2", "the products' complex"], "barrier_at_25_C_kJ_per_mol": {"ωB97M-V": 76.9, "PBE0-D3(BJ)": 73.8, "r²SCAN-D4": 66.9, "LC-ωPBE-D3(BJ)": 78.3, "ωB97M-V in C-PCM": 83.8}}, "net_reaction": {"about": "That bond's reaction with the neutral reagent, between separate molecules in the continuum with no explicit water, each at 1 mol/L but for water, which is pure. Against eight measured equilibria, ωB97M-V's net reactions are 28 kJ/mol (109%) too favourable for the four in which HF replaces a borate's OH, and 6 (47%) off on average for the rest. Against the NBS tables (Wagman et al., J. Phys. Chem. Ref. Data 11, Suppl. 2, 1982), ωB97M-V in SMD hydrates a lone HF 14 kJ/mol (43%) too weakly, and a water 4 kJ/mol (16%) too strongly, which by itself makes the side with HF too high.", "smiles": "C[Si](O)(O)O[Si](O)(O)O + F >> C[Si](O)(O)F + O[Si](O)(O)O", "free_energy_at_25_C_kJ_per_mol": {"ωB97M-V": -35.1, "PBE0-D3(BJ)": -32.9, "r²SCAN-D4": -37.4, "LC-ωPBE-D3(BJ)": -32.6, "CCSD(T)": -33.5, "ωB97M-V in C-PCM": -30.2}, "energy_without_thermal_terms_by_ωB97M-V_kJ_per_mol": -24.3}, "starts_in_the_search": 10055, "series": ["Si–OSi(OH)₃, with OH or CH₃ on the centre, in which what changes is the number of CH₃ groups on the centre", "Si(CH₃)(OH)₂–OSi(OH)₃ with each etchant"], "structures_ang": {"the separate cluster": ["C 2.202 -0.424 -1.219", "Si 0.747 -0.861 -0.187", "O -0.533 -1.465 -1.049", "O 1.252 -1.930 0.954", "O 0.080 0.462 0.525", "Si -1.331 1.271 0.646", "O -1.255 2.757 -0.022", "O -1.730 1.491 2.215", "O -2.477 0.441 -0.173", "H 3.002 0.012 -0.599", "H 1.919 0.311 -1.988", "H 2.605 -1.317 -1.722", "H -0.440 -2.293 -1.544", "H 0.608 -2.295 1.581", "H -0.762 3.458 0.430", "H -1.741 0.724 2.807", "H -2.147 -0.343 -0.656"], "the reactants' complex": ["C 2.356 0.645 -2.487", "Si 0.883 0.763 -1.397", "O -0.198 -0.485 -1.628", "O 0.060 2.146 -1.693", "O 1.339 0.697 0.186", "Si 0.792 0.502 1.711", "O 2.020 0.608 2.783", "O -0.326 1.623 2.084", "O 0.171 -1.007 1.873", "F -1.899 2.264 0.094", "O -2.585 0.053 -0.553", "O -2.547 -1.319 1.621", "O 0.585 -2.701 -0.215", "H 3.060 1.467 -2.283", "H 2.880 -0.310 -2.319", "H 2.060 0.695 -3.547", "H 0.063 -1.357 -1.242", "H -0.698 2.337 -1.085", "H 2.440 1.469 2.927", "H -0.962 1.908 1.372", "H 0.396 -1.679 1.181", "H -3.046 -0.895 2.337", "H -2.360 1.059 -0.252", "H -1.756 -0.246 -1.035", "H -1.594 -1.211 1.860", "H -2.629 -0.504 0.308", "H 1.482 -3.034 -0.381", "H 0.014 -3.486 -0.217"], "saddle 1": ["C -0.225 -0.367 -3.177", "Si -0.476 -0.134 -1.351", "O -1.972 -0.465 -0.668", "O -0.570 1.569 -1.188", "O 0.840 -0.270 -0.358", "Si 1.759 -1.254 0.534", "O 3.353 -0.896 0.442", "O 1.339 -0.916 2.097", "O 1.488 -2.800 0.113", "F -0.480 -2.318 -1.346", "O 0.321 2.865 0.941", "O -0.250 1.101 2.659", "O -2.536 0.346 1.845", "H -0.198 0.599 -3.705", "H 0.725 -0.891 -3.364", "H -1.030 -0.981 -3.608", "H -2.125 -1.425 -0.677", "H -1.265 2.013 -1.694", "H 3.849 -1.204 -0.332", "H 1.835 -1.311 2.831", "H 0.678 -2.815 -0.496", "H -2.384 0.085 0.898", "H 1.276 3.001 0.838", "H 0.017 2.415 0.100", "H 0.366 0.323 2.498", "H 0.033 1.849 1.989", "H -3.170 1.080 1.818", "H -1.198 0.801 2.362"], "intermediate 1": ["C 1.151 -1.545 -1.990", "Si 0.668 -1.656 -0.186", "O -0.988 -1.610 0.257", "O 1.849 -1.822 1.016", "O 0.692 0.125 0.034", "Si 1.271 1.184 1.093", "O 0.043 1.455 2.176", "O 1.588 2.659 0.456", "O 2.621 0.615 1.827", "F 0.513 -3.411 -0.236", "O -0.796 1.438 -1.888", "O -3.055 1.707 -0.462", "O -2.176 0.264 1.436", "H 1.947 -0.799 -2.139", "H 0.281 -1.207 -2.579", "H 1.482 -2.508 -2.404", "H -1.404 -2.484 0.306", "H 2.076 -2.741 1.215", "H 0.141 2.108 2.885", "H 2.371 2.762 -0.106", "H 2.638 -0.367 1.741", "H -1.713 -0.539 0.950", "H -0.852 0.866 -2.668", "H -0.245 0.933 -1.241", "H -2.591 0.852 0.690", "H -3.813 1.307 -0.918", "H -2.284 1.625 -1.090", "H -1.416 0.792 1.827"], "saddle 2": ["C 1.399 -1.099 -2.220", "Si 0.776 -1.548 -0.517", "O -0.891 -1.626 -0.225", "O 1.848 -1.704 0.774", "O 0.643 0.272 -0.067", "Si 1.221 1.121 1.212", "O 2.795 0.761 1.492", "O 0.317 0.851 2.543", "O 1.122 2.729 0.900", "F 0.815 -3.266 -0.787", "O -0.883 1.537 -1.476", "O -2.855 1.870 0.114", "O -2.049 -0.168 1.702", "H 1.610 -1.979 -2.844", "H 2.320 -0.500 -2.134", "H 0.660 -0.472 -2.745", "H -1.254 -2.515 -0.352", "H 2.156 -2.611 0.916", "H 2.935 -0.202 1.383", "H -0.588 0.485 2.376", "H 1.677 3.095 0.195", "H -2.632 -0.702 2.263", "H -1.729 1.684 -0.904", "H -0.163 0.926 -0.843", "H -3.730 1.706 -0.271", "H -2.698 1.126 0.752", "H -1.143 1.011 -2.252", "H -1.678 -0.783 1.012"], "the products' complex": ["C 3.869 0.457 1.381", "Si 2.183 -0.174 1.029", "O 1.073 1.029 0.956", "O 2.192 -1.083 -0.324", "O -0.160 -1.066 -1.693", "Si -1.467 -1.804 -1.013", "O -1.555 -3.334 -1.571", "O -1.271 -1.983 0.598", "O -2.832 -0.989 -1.388", "F 1.711 -1.129 2.263", "O -2.607 1.571 -0.470", "O -0.081 1.629 -1.496", "O -1.423 0.508 1.745", "H 4.596 -0.370 1.394", "H 3.900 0.966 2.357", "H 4.178 1.175 0.604", "H 0.161 0.870 1.327", "H 1.356 -1.168 -0.847", "H -1.541 -3.482 -2.529", "H -1.340 -1.159 1.138", "H -2.888 -0.043 -1.105", "H -0.170 -0.077 -1.779", "H -1.768 1.821 -0.924", "H -3.229 2.302 -0.605", "H 0.467 1.589 -0.678", "H 0.382 2.218 -2.111", "H -1.745 0.721 2.634", "H -1.991 1.005 1.107"], "saddle 3": ["C -0.123 -0.725 -3.163", "Si -0.401 -0.228 -1.400", "O -1.919 0.037 -0.758", "O -0.019 1.453 -1.426", "O 0.743 -0.731 -0.320", "Si 1.062 -1.754 0.899", "O 2.661 -2.096 0.949", "O 0.849 -1.020 2.361", "O 0.109 -3.062 0.747", "F -1.226 -2.298 -1.218", "O -0.053 2.673 0.817", "O -2.319 1.640 1.413", "O 1.633 1.635 2.446", "H 0.519 0.005 -3.681", "H 0.342 -1.718 -3.227", "H -1.086 -0.768 -3.697", "H -2.365 -0.823 -0.657", "H 0.761 1.692 -1.948", "H 3.086 -2.432 0.146", "H -0.044 -1.019 2.739", "H -0.514 -2.919 -0.042", "H 1.421 0.672 2.471", "H -0.971 2.361 1.153", "H 0.035 2.214 -0.103", "H 0.653 2.270 1.447", "H -3.088 2.217 1.282", "H 2.553 1.690 2.143", "H -2.297 1.038 0.627"], "intermediate 2": ["C 0.503 2.190 -1.879", "Si 0.957 0.826 -0.705", "O 2.133 -0.312 -1.022", "O -0.149 -0.416 -1.883", "O -0.102 0.527 0.522", "Si -0.728 -0.448 1.644", "O -2.346 -0.467 1.313", "O -0.098 -1.954 1.586", "O -0.476 0.150 3.137", "F 2.012 1.767 0.286", "O -2.775 -0.060 -1.427", "O 0.055 -2.988 -0.957", "O 1.755 1.678 3.039", "H 1.091 2.093 -2.806", "H 0.710 3.179 -1.445", "H -0.560 2.141 -2.158", "H 2.976 -0.131 -0.581", "H -3.084 0.846 -1.583", "H -2.923 -1.082 1.790", "H -0.063 -2.401 0.707", "H 0.348 0.700 3.225", "H -0.033 -1.371 -1.651", "H -2.763 -0.162 -0.449", "H -1.129 -0.246 -1.796", "H -0.657 -3.589 -1.231", "H 0.879 -3.463 -1.151", "H 2.554 1.267 3.403", "H 1.912 1.727 2.072"], "saddle 4": ["C 0.207 -0.743 -3.125", "Si -0.310 -0.465 -1.349", "O -1.943 -0.229 -0.948", "O -0.064 1.302 -1.400", "O 0.848 -0.531 -0.133", "Si 1.467 -1.469 1.017", "O 3.090 -1.321 1.175", "O 0.844 -0.908 2.438", "O 1.093 -3.041 0.749", "F -0.619 -2.239 -1.107", "O 0.821 2.565 0.579", "O -0.340 1.519 2.422", "O -2.689 1.085 1.307", "H 0.039 -1.769 -3.482", "H -0.325 -0.046 -3.793", "H 1.282 -0.514 -3.225", "H -2.426 -1.066 -0.872", "H -0.693 1.786 -1.953", "H 3.658 -1.753 0.519", "H 1.163 -1.268 3.279", "H 0.384 -3.106 0.072", "H -2.440 0.659 0.446", "H 0.576 3.502 0.508", "H 0.445 2.076 -0.268", "H 0.077 0.623 2.509", "H 0.258 2.082 1.512", "H -3.138 1.910 1.067", "H -1.265 1.359 2.056"]}, "run_times": ["search by a learned potential (OrbMol-v2) plus a model of solvation (28 atoms): 744 s on 32 vCPUs (AMD EPYC).", "convergence of saddles, with the descents to their ends, by B3LYP-D4 in C-PCM water, in PySCF, 4 runs (28 atoms): 462 to 934 s each on 8 vCPUs (AMD EPYC, Intel Xeon).", "relaxation of the lowest candidates by B3LYP-D4 in C-PCM water, in PySCF, 5 runs (17 to 28 atoms): 182 to 688 s each on 8 vCPUs (AMD EPYC, Intel Xeon).", "vibrations by B3LYP-D4 in C-PCM water, in PySCF, 8 runs (28 atoms): 486 to 756 s each on 32 vCPUs (AMD EPYC, Intel Xeon).", "search by a learned potential (OrbMol-v2) plus a model of solvation, 2 runs (11 to 17 atoms): 170 to 238 s each on 16 vCPUs (AMD EPYC, Intel Xeon).", "vibrations by B3LYP-D4 in C-PCM water, in PySCF (17 atoms): 207 s on 16 vCPUs (AMD EPYC).", "relaxation of the lowest candidates by B3LYP-D4 in C-PCM water, in PySCF, 4 runs (2 to 11 atoms): 12 to 117 s each on 4 vCPUs (AMD EPYC).", "vibrations by B3LYP-D4 in C-PCM water, in PySCF, 4 runs (2 to 11 atoms): 7 to 127 s each on 4 vCPUs (AMD EPYC, Intel Xeon).", "search by a learned potential (OrbMol-v2) plus a model of solvation, 3 runs (2 to 10 atoms): 11 to 208 s each on 4 vCPUs (AMD EPYC).", "def2-TZVPD single points in PySCF, in four functionals in SMD water, and in ωB97M-V also in C-PCM and a vacuum, 8 runs (28 atoms): 618 to 869 s each on 8 vCPUs (AMD EPYC, Intel Xeon).", "def2-TZVPD single points in PySCF, in four functionals in SMD water, and in ωB97M-V also in C-PCM and a vacuum, 5 runs (2 to 17 atoms): 11 to 350 s each on 4 vCPUs (AMD EPYC, Intel Xeon)."]}